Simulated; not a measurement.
{"formula": "Y2Cl3", "space_group": "C2/m", "property": "Seebeck coefficient against doping and temperature", "of": {"carriers": "electrons"}, "method": {"name": "Boltzmann equation at a constant relaxation time, on r²SCAN's bands with spin–orbit coupling and without rVV10", "program": "The DFT code and BoltzTraP2 26.3.1", "known_error": "In our tests on 18 doped crystals with gaps under 1 eV in r²SCAN, it missed 76 measured coefficients by 24 μV/K in the median, and nine in ten by under 100."}, "notes": ["BoltzTraP2 interpolated the bands from 155 k-points that symmetry leaves distinct, and misses further points near the edges by about 1 meV.", "Each mass is that of one parabolic band with as many electrons and the same conductivity or Seebeck coefficient. Those are of the electrons alone, and count the undoped crystal's own among them.", "The values without an axis are for grains of all orientations side by side. In so low a symmetry the axes are the conductivity's principal ones, which are found anew at each doping and temperature.", "While one sign of carrier conducts, the coefficient depends on how the relaxation time changes with energy, and not on its length. The second set of values has scattering in proportion to the density of states, which in doped crystals missed measurements by more, nearly always falling short, and sometimes had the wrong sign.", "Doping only moves the Fermi level in the static crystal's bands, which is crude at 10²¹ per cm³. Phonon drag and polarons are left out, and whether the crystal can be so doped or so heated isn't calculated."], "caution": "Some of these results are doubtful; see the notes after them.", "structure": {"cell": {"a": 15.031, "b": 3.829, "c": 10.038, "beta": 117.7}, "sites": [["Y", "4i", 0.0894, 0, 0.4481], ["Y", "4i", 0.3629, 0, 0.2067], ["Cl", "4i", 0.1581, 0, 0.0111], ["Cl", "4i", 0.2701, 0, 0.3824], ["Cl", "4i", 0.4508, 0, 0.7684]], "relaxed_in": "r²SCAN+rVV10", "starting_structure": "a calculated one from the Materials Project"}, "values": {"net_doping_per_cm3": [1e+18, 1e+19, 1e+20, 1e+21], "seebeck_coefficient_microvolt_per_K": {"300 K": [-616, -419, -226, -82], "600 K": [-692, -522, -327, -154], "900 K": [-359, -478, -378, -192]}, "seebeck_coefficient_with_scattering_by_density_of_states_microvolt_per_K": {"300 K": [-558, -361, -168, -17], "600 K": [-639, -453, -258, -90], "900 K": [-431, -462, -320, -143]}, "seebeck_coefficient_by_axis_microvolt_per_K": {"best conducting": {"300 K": [-619, -421, -229, -102], "600 K": [-722, -543, -349, -179], "900 K": [-472, -530, -400, -211]}, "second": {"300 K": [-616, -418, -226, -61], "600 K": [-678, -494, -296, -106], "900 K": [-315, -469, -335, -141]}, "third": {"300 K": [-606, -407, -209, -19], "600 K": [-533, -477, -281, -103], "900 K": [49, -129, -334, -164]}}, "conductivity_over_relaxation_time_1e18_per_ohm_m_s": {"300 K": [0.017, 0.17, 1.7, 11], "600 K": [0.013, 0.12, 1.2, 9.7], "900 K": [0.079, 0.13, 0.94, 8.4]}, "conductivity_over_relaxation_time_by_axis_1e18_per_ohm_m_s": {"best conducting": {"300 K": [0.028, 0.28, 2.7, 19], "600 K": [0.023, 0.22, 2.1, 19], "900 K": [0.14, 0.25, 1.9, 18]}, "second": {"300 K": [0.018, 0.18, 1.8, 12], "600 K": [0.012, 0.12, 1.1, 8.1], "900 K": [0.059, 0.1, 0.75, 5.9]}, "third": {"300 K": [0.0051, 0.051, 0.49, 2.4], "600 K": [0.0032, 0.028, 0.27, 1.7], "900 K": [0.033, 0.035, 0.18, 1.4]}}, "undoped_seebeck_coefficient_microvolt_per_K": {"600 K": -401, "900 K": -332}, "undoped_seebeck_coefficient_with_scattering_by_density_of_states_microvolt_per_K": {"600 K": -599, "900 K": -419}, "undoped_seebeck_coefficient_by_axis_microvolt_per_K": {"best conducting": {"600 K": -559, "900 K": -454}, "second": {"600 K": -351, "900 K": -247}, "third": {"600 K": 24, "900 K": 22}}, "undoped_conductivity_over_relaxation_time_1e18_per_ohm_m_s": {"600 K": 0.0034, "900 K": 0.075}, "undoped_conductivity_over_relaxation_time_by_axis_1e18_per_ohm_m_s": {"best conducting": {"600 K": 0.0056, "900 K": 0.14}, "second": {"600 K": 0.003, "900 K": 0.057}, "third": {"600 K": 0.0017, "900 K": 0.033}}, "undoped_carriers_of_each_sign_per_cm3": {"600 K": 2.1e+17, "900 K": 6e+18}, "fermi_level_above_the_conduction_band_bottom_eV": {"300 K": [-0.13, -0.07, 0.0, 0.1], "600 K": [-0.31, -0.2, -0.07, 0.07], "900 K": [-0.38, -0.33, -0.17, 0.03]}, "conductivity_mass_in_electron_masses": {"300 K": [1.6, 1.6, 1.7, 2.5], "600 K": [2.3, 2.3, 2.4, 2.9], "900 K": [3.0, 3.0, 3.0, 3.4]}, "seebeck_mass_in_electron_masses": {"300 K": [2.6, 2.6, 2.6, 2.8], "600 K": [2.9, 2.9, 2.9, 3.2], "900 K": [3.0, 3.0, 3.0, 3.0]}, "highest_power_factor_over_relaxation_time_1e10_W_per_m_K2_s": {"300 K": 9.5, "600 K": 23, "900 K": 31}, "doping_at_that_power_factor_per_cm3": {"300 K": 2e+20, "600 K": 1e+21, "900 K": 1e+21}, "seebeck_coefficient_at_that_power_factor_microvolt_per_K": {"300 K": -159, "600 K": -154, "900 K": -192}, "gap_of_these_bands_eV": 0.85}, "ground_state": {"method": "r²SCAN+rVV10", "program": "dft", "energy_above_hull_meV_per_atom": 0, "magnetic_order": "none"}, "notes_on_the_results": {"notes": ["The undoped crystal's own electrons and holes change the coefficient by 10 μV/K or more up to 10¹⁸ per cm³ at 600 K and up to 10¹⁹ at 900 K, and the second set's often at heavier doping and lower temperature too. Those values hang on the gap, and on giving electrons and holes the same relaxation time. r²SCAN usually makes a gap too narrow. HSE06 gives these bands a gap of 1.22 eV.", "The bands have a gap of 0.85 eV, against a gap of 0.85 eV without spin–orbit coupling.", "Within 0.3 eV of their bottom, the conduction bands have minima at a point near k = (0.99, 0.42, 0) (2 valleys), at the zone-boundary point k = (0, 0, 0.5) (one valley, 0.12 eV higher), at the zone-boundary point k = (1, 0, −0.5) (one valley, 0.15 eV higher) and at a point near k = (0.11, 0.46, 0) (2 valleys, 0.18 eV higher). Here k is in the reciprocal axes of the conventional cell. Valleys with a barrier of under 15 meV between them count as one.", "The undoped values hang on the gap, and the coefficient above all on the assumption that electrons and holes have the same relaxation time. At 300 K the gap is too wide for the sums to give them.", "The highest power factor is sought among the dopings of 10¹⁷ to 10²¹ per cm³ that give the coefficient the carriers' own sign, and leave the Fermi level within 0.5 eV of the gap. At 600 and 900 K it is still rising at one of those limits.", "The remaining notes are on the crystal's structure and ground state.", "At its size, the gap in r²SCAN+rVV10 is typically 20 to 40% too narrow, by our tests, and can be under half the real one."]}, "run_times": {"this_property": ["r²SCAN single point, 2 runs (10 atoms): 9 s (48 k-points) and 18 s (200 k-points) on 4 vCPUs (AMD EPYC).", "r²SCAN single point with band energies (10 atoms, 96 k-points, bands at 142 k-points): 11 s on 16 vCPUs (AMD EPYC).", "r²SCAN single point with band energies, 2 runs (10 atoms, 96 k-points): 15 s (bands at 15 k-points) and 20 s (bands at 49 k-points) on 4 vCPUs (AMD EPYC).", "r²SCAN+SOC single point with band energies, 2 runs (10 atoms, 81 k-points): 16 s (bands at 58 k-points) and 29 s (bands at 137 k-points) on 16 vCPUs (AMD EPYC).", "BoltzTraP2, band interpolation and Boltzmann transport (10 atoms, 8 bands, 155 irreducible k-points): 3 s on 4 vCPUs (AMD EPYC).", "BoltzTraP2, band interpolation and search for valleys (10 atoms, 8 bands, 155 irreducible k-points): 3 s on 4 vCPUs (AMD EPYC).", "Together these used 19 vCPU-minutes."]}}